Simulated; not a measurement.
{"formula": "C18H28Cl2F10P2Pd", "space_group": "P-1", "property": "spin–orbit splittings at the band edges", "method": {"name": "r²SCAN with spin–orbit coupling", "program": "dft", "known_error": "In our tests on 11 semiconductors with no atom heavier than tellurium, r²SCAN's split-off energies were typically 5% under the measured ones (in Carrier and Wei, arXiv:cond-mat/0403409), while its gaps are usually too narrow, and its spin splittings have had only one test against measurement (Sakano et al., arXiv:1205.3005)."}, "notes": ["The bands, and so the gap, were made self-consistent with spin–orbit coupling, with no atom moved.", "The crystal has an inversion, which with time reversal keeps every level twofold, so no band's spins are split.", "Coordinates of k are in the reciprocal axes of the conventional cell.", "The remaining notes are on the crystal's structure and ground state.", "In a crystal of molecules, the gap in r²SCAN+rVV10 was typically 35 to 45% narrower than by G₀W₀ in our tests."], "structure": {"cell": {"a": 8.069, "b": 8.557, "c": 9.487, "alpha": 77.54, "beta": 76.7, "gamma": 75.74}, "sites": [["Pd", "1a", 0, 0, 0], ["C", "2i", 0.0557, 0.2409, 0.6522], ["C", "2i", 0.0813, 0.6356, 0.3311], ["C", "2i", 0.1689, 0.8369, 0.6647], ["C", "2i", 0.1728, 0.5581, 0.1994], ["C", "2i", 0.2623, 0.3592, 0.8746], ["C", "2i", 0.2935, 0.9362, 0.6833], ["C", "2i", 0.3422, 0.2113, 0.7982], ["C", "2i", 0.4398, 0.8268, 0.7588], ["C", "2i", 0.4531, 0.2575, 0.6481], ["P", "2i", 0.1759, 0.1018, 0.7878], ["H", "2i", 0.062, 0.9121, 0.6127], ["H", "2i", 0.1118, 0.7743, 0.7712], ["H", "2i", 0.182, 0.3261, 0.9809], ["H", "2i", 0.1841, 0.4563, 0.8073], ["H", "2i", 0.2406, 0.7446, 0.597], ["H", "2i", 0.3495, 0.9967, 0.5752], ["H", "2i", 0.3668, 0.4086, 0.8925], ["H", "2i", 0.3744, 0.3403, 0.5719], ["H", "2i", 0.3884, 0.7708, 0.8701], ["H", "2i", 0.4231, 0.1209, 0.8686], ["H", "2i", 0.4508, 0.6797, 0.3381], ["H", "2i", 0.462, 0.1087, 0.2342], ["H", "2i", 0.5047, 0.7288, 0.6958], ["H", "2i", 0.4758, 0.8491, 0.4016], ["Cl", "2i", 0.2248, 0.973, 0.1239], ["F", "2i", 0.1126, 0.211, 0.5135], ["F", "2i", 0.1147, 0.6345, 0.0767], ["F", "2i", 0.1526, 0.4021, 0.2245], ["F", "2i", 0.1521, 0.5553, 0.4482], ["F", "2i", 0.3449, 0.5519, 0.1749]], "relaxed_in": "r²SCAN+rVV10", "starting_structure": "a measured one from the Crystallography Open Database"}, "values": {"r²SCAN_gap_without_the_coupling_eV": 2.7, "r²SCAN_gap_with_the_coupling_eV": 2.66, "valence_top_at": "zone-boundary point k = (0.5, 0, 0)", "conduction_bottom_at": "zone-boundary point k = (0.5, 0, 0.5)", "valence_spin_splitting_meV": 0, "valence_spin_splitting_coefficient_α_eV_Å": 0, "conduction_spin_splitting_meV": 0, "conduction_spin_splitting_coefficient_α_eV_Å": 0}, "ground_state": {"method": "r²SCAN+rVV10", "program": "dft", "energy_above_hull_meV_per_atom": 219, "magnetic_order": "none"}, "notes_on_the_results": {"notes": ["Without the coupling, neither edge is a threefold level that lies clear of the other bands, so no split-off energy is given.", "The remaining notes are on the crystal's structure and ground state.", "Its volume ends 5% smaller than in the measured structure from which it began. The calculation leaves out thermal and zero-point expansion."]}, "run_times": {"this_property": ["r²SCAN single point, 2 runs (61 atoms): 11 s (18 k-points) and 29 s (72 k-points) on 16 vCPUs (Intel Xeon).", "r²SCAN single point with band energies, 2 runs (61 atoms, 18 k-points): 19 s (bands at 70 k-points) and 26 s (bands at 46 k-points) on 16 vCPUs.", "r²SCAN+SOC single point with band energies (61 atoms, 18 k-points, with a search for the band edges over many further k-points): 43 s on 16 vCPUs (Intel Xeon).", "Together these used 34 vCPU-minutes."]}}